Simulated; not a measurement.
{"formula": "K2CuNbS4", "space_group": "Fddd", "property": "an insulator's optical gap, which is its quasiparticle gap less the exciton's binding", "method": {"name": "G₀W₀ with the Bethe–Salpeter equation, starting from the crystal as relaxed in r²SCAN+rVV10", "program": "dft", "as_run": ["Optical gap by G₀W₀ and the Bethe–Salpeter equation, in the DFT code, from r²SCAN's states on its structure from r²SCAN+rVV10. Spin–orbit coupling, phonons and the ions' screening are left out."], "by_quantity": ["optical gap: G₀W₀ and the Bethe–Salpeter equation, for the lowest exciton, which may be dark or indirect; estimated for the indirect exciton, with the direct one at 2.67 eV"], "in_general": "The lowest singlet exciton's binding energy is taken off G₀W₀'s gap from r²SCAN. Spin–orbit coupling, phonons and the ions' screening are left out. The result missed 45 measured optical gaps above 3 eV by 0.4 eV on average, against HSE06's 0.8. It averaged 0.3 eV too low above 5 eV. Those tests extrapolated the basis, where this calculation takes the DFT code's correction for it, and their errors needn't hold where compact d or f levels form a band edge. The DFT code calculates the quasiparticle levels and solves the equation. Our own scripts extrapolate both in k-points, apply the DFT code's correction for the incomplete basis, subtract the binding from the gap, and use the Wannier–Mott formula for an exciton that is too wide.", "caveats": ["No parameter was fitted to measurement, but r²SCAN is G₀W₀'s usual start here because it came nearest to measured gaps in tests, which may have included this crystal."]}, "notes": ["Optical gap by G₀W₀ and the Bethe–Salpeter equation, in the DFT code, from r²SCAN's states on its structure from r²SCAN+rVV10. Spin–orbit coupling, phonons and the ions' screening are left out."], "caution": "Some of these results are doubtful; see the notes after them.", "values": {"optical_gap_by_G₀W₀_and_the_Bethe–Salpeter_equation_in_eV": "2.48 (estimated for the indirect exciton, with the direct one at 2.67 eV)", "energy_of_the_lowest_direct_exciton_by_G₀W₀_and_the_Bethe–Salpeter_equation_in_eV": 2.67, "excess_of_the_least_direct_gap_over_the_band_gap_by_G₀W₀_before_the_exciton_in_eV": 0.19, "binding_energy_of_the_exciton_that_the_optical_gap_counts_in_eV": 0.99, "band_gap_by_G₀W₀_before_the_exciton_in_eV": 3.47, "is_found_to_have_a_dark_or_weak_lowest_exciton_with_no_bright_line_within_0.4_eV_(counted_as_no_if_its_brightness_isn't_calculated)": false}, "structure": {"origin_choice": 2, "cell": {"a": 5.525, "b": 12.969, "c": 22.868}, "sites": [["K", "16g", 0.125, 0.125, 0.446], ["Cu", "8a", 0.125, 0.125, 0.125], ["Nb", "8b", 0.125, 0.125, 0.625], ["S", "32h", 0.1196, 0.2732, 0.9313]], "relaxed_in": "r²SCAN+rVV10", "starting_structure": "a measured one from the Crystallography Open Database"}, "notes_on_the_results": {"notes": ["Band gap by G₀W₀: 3.47 eV, indirect, from a point near k = (0.47, 0, 0) to Γ. The least direct gap is 3.66 eV, at a point near k = (0.47, 0, 0). Here k is in the reciprocal axes of the conventional cell.", "On r²SCAN's bands, all moved by one shift, the equation binds the lowest singlet exciton by 1.01 eV below the least direct gap, with an electronic permittivity of 4.06 in the random-phase approximation, after numerical corrections to the 1.00 and 1.00 eV that meshes of 30 and 81 k-points give. On G₀W₀'s own levels, by a run on a coarse mesh, that becomes 0.99 eV.", "The lowest singlet is dark, with an oscillator strength under 0.0001 per nm³. It sets the optical gap all the same, since it can still absorb a little, by itself or with a phonon. Where the first bright line lies isn't settled.", "Optical gap: 2.48 eV, with a numerical error of about 0.25 eV. That error's share from the basis isn't measured for this crystal, but is taken as 40% of G₀W₀'s correction for it, and at least 0.25 eV. The optical gap is an estimate of the indirect exciton's energy. Only the direct exciton is calculated, which lies at 2.67 eV, and the indirect one is taken to be bound as strongly. A compact exciton gains less from an indirect gap, so the real edge may lie somewhat higher. Light makes an indirect exciton only with a phonon, so absorption begins weakly.", "The compact d levels of Cu converge very slowly with the basis in GW, so where they form a band edge, the gap rests on the DFT code's correction for that basis, and may be off by a few tenths of an eV."], "on_the_method": {"caveats": ["The optical gap is an estimate of the indirect exciton's energy.", "The compact d levels of Cu converge very slowly with the basis in GW, so where they form a band edge, the gap rests on the DFT code's correction for that basis, and may be off by a few tenths of an eV."], "uncertainty_of_the_calculation": {"optical gap": "0.25 eV"}}}, "run_times": {"this_calculation": ["G₀W₀@r²SCAN quasiparticle energies with their ground state (16 atoms, 9 k-points, 1,004 bands, 100 eV screening cutoff): 50 s on 4 vCPUs (Intel Xeon).", "G₀W₀@r²SCAN quasiparticle energies with their ground state (16 atoms, 15 k-points, 1,004 bands, 100 eV screening cutoff): 18 s on 16 vCPUs (AMD EPYC).", "G₀W₀@r²SCAN quasiparticle energies without the basis correction, with their ground state (16 atoms, 15 k-points, 1,004 bands, 100 eV screening cutoff): 48 s on 16 vCPUs (Intel Xeon).", "G₀W₀@r²SCAN quasiparticle energies with the basis correction, with their ground state (16 atoms, 15 k-points, 584 bands, 101 eV screening cutoff): 47 s on 16 vCPUs (Intel Xeon).", "r²SCAN+rVV10 single point with band energies (16 atoms, 20 k-points, bands at 5 k-points): 10 s on 4 vCPUs (Intel Xeon).", "r²SCAN single point (16 atoms, 20 k-points): 14 s on 4 vCPUs (Intel Xeon).", "r²SCAN single point (16 atoms, 160 k-points): 7 s on 16 vCPUs (AMD EPYC).", "r²SCAN single point with band energies, 4 runs (16 atoms): from 7 s (20 k-points, bands at 44 k-points) to 19 s (160 k-points, bands at 53 k-points) on 16 vCPUs, summing to 45 s.", "r²SCAN single point with band energies, 2 runs (16 atoms, 20 k-points): 8 s (bands at 7 k-points) and 12 s (bands at 27 k-points) on 4 vCPUs (Intel Xeon).", "r²SCAN DFPT permittivity and Born charges with their ground state (16 atoms, 81 k-points, 160-point k-mesh for the field's response in a reduced basis): 3.2 min on 16 vCPUs (AMD EPYC).", "BSE@r²SCAN singlet and triplet excitons with their ground state and RPA screening, 4 runs (16 atoms, 23 valence and 12 conduction bands, 329 empty bands in the screening, 50 eV screening cutoff): from 47 s (24 k-points) to 11 min (81 k-points) on 16 vCPUs, summing to 16 min.", "BSE@r²SCAN singlet and triplet excitons with their ground state and RPA screening (16 atoms, 24 k-points, 34 valence and 47 conduction bands, 1,073 empty bands in the screening, 110 eV screening cutoff): 5.0 min on 32 vCPUs (AMD EPYC).", "BSE@G₀W₀@r²SCAN singlet exciton with its quasiparticle energies and ground state (16 atoms, 30 k-points, 23 valence and 12 conduction bands, 930 empty bands in the screening, 100 eV screening cutoff): 23 min on 16 vCPUs (AMD EPYC).", "Together these used 15 vCPU-hours."]}}